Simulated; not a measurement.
{"formula": "NaYHgCl6", "space_group": "P-31c", "property": "relaxed structure and formation energy", "method": {"name": "r²SCAN+rVV10", "program": "dft"}, "notes": ["A learned potential took the relaxation's first steps, and DFT finished it. No distortion of lower symmetry was looked for, except any that an order of spins or orbitals brings, so the crystal may be unstable against one.", "The values with spin–orbit coupling rest on a further run, with no atom moved. All the others leave it out.", "The hull is built from a list of measured and predicted phases of these elements, in the same method. Most of those were relaxed by a learned potential and then loosely by DFT, which in a few left the potential's cell as it was.", "In our tests the cohesive energies of 22 transition metals missed by 0.4 eV per atom on average, and a compound carries its elements' errors in proportion.", "Our list of phases has no other structure of this formula, so none was compared.", "The gap of a halide in r²SCAN+rVV10 is typically 25 to 35% too narrow, by our tests."], "structure": {"cell": {"a": 6.729, "c": 12.156}, "sites": [["Na", "2b", 0, 0, 0], ["Y", "2c", "1/3", "2/3", 0.25], ["Hg", "2d", "2/3", "1/3", 0.25], ["Cl", "12i", 0.0042, 0.3499, 0.1263]], "relaxed_in": "r²SCAN+rVV10", "before_relaxation": {"source": "a calculated one from the Alexandria database", "space_group": "P-31c", "cell": {"a": 6.858, "c": 12.681}, "sites": [["Na", "2b", 0, 0, 0], ["Y", "2c", "1/3", "2/3", 0.25], ["Hg", "2d", "2/3", "1/3", 0.25], ["Cl", "12i", 0.0066, 0.3555, 0.1302]]}}, "values": {"formation_energy_eV_per_atom": -1.937, "energy_above_hull_meV_per_atom": 25, "cohesive_energy_eV_per_atom": 3.5, "band_gap_eV": 3.43, "gap_is_direct": true, "least_direct_gap_eV": 3.43, "density_g_per_cm3": 3.66, "volume_Å3_per_atom": 26.48, "magnetic_order": "none", "formation_energy_with_spin_orbit_eV_per_atom": -1.933, "band_gap_with_spin_orbit_eV": 3.39, "least_direct_gap_with_spin_orbit_eV": 3.39, "dimensions_of_bonding": 3, "is_polar": false, "nearest_neighbours_Å": {"Y–Cl": 2.64, "Hg–Cl": 2.68, "Na–Cl": 2.8}, "neighbours": {"Na": "6 Cl at 2.80 Å [NaCl₆ octahedron]", "Y": "6 Cl at 2.64 Å [YCl₆ octahedron]", "Hg": "6 Cl at 2.68 Å [HgCl₆ octahedron, angles 86 to 92°]", "Cl": "1 Y at 2.64 Å, 1 Hg at 2.68 Å and 1 Na at 2.80 Å"}, "shortest_distances_of_other_pairs_Å": {"Y–Hg": 3.88}, "lowest_mixture_of_other_formulas": [{"formula": "NaYCl4", "space_group": "P-1", "share_of_atoms": 0.667, "formation_energy_eV_per_atom": -2.521, "structure_is_from": "the Materials Project"}, {"formula": "HgCl2", "space_group": "Pnma", "share_of_atoms": 0.333, "formation_energy_eV_per_atom": -0.845, "structure_is_from": "the Materials Project"}], "energy_above_that_mixture_meV_per_atom": 25}, "notes_on_the_results": {"notes": ["Through its 6 Cl, Na shares corners with 6 Y and 6 Hg. Through its 6 Cl, Y shares edges with 3 Hg, and corners with 6 Na. Through its 6 Cl, Hg shares edges with 3 Y, and corners with 6 Na.", "The formation energy is relative to bcc Na, hcp Y (ferromagnetic in r²SCAN+rVV10, unlike the real metal; the moments lower that metal by about 40 meV per Y atom), solid Hg and Cl₂ molecules.", "No moments survive from a start with parallel spins.", "The band gap is direct, at Γ."], "on_the_method": {"known_error": "On compounds with a large volume per atom in our tests, it missed measured formation enthalpies by 0.06 eV per atom and volumes by 1.7% on average. Its competing phases and elements may have used any of our builds. Put on one zero, their energies agreed within 0.13 meV per atom in nine of ten, but about one magnetic run in fifty ended in another state."}}, "run_times": {"relaxation_and_ground_state": ["The learned potential PET-MAD, first guess at the structure, which DFT may not use (18 atoms): 15 s on 4 vCPUs (AMD EPYC).", "r²SCAN+rVV10 single point, 2 runs (18 atoms): 18 s (18 k-points) and 46 s (32 k-points, spin-polarised) on 4 vCPUs (Intel Xeon).", "r²SCAN+rVV10 single point (18 atoms, 108 k-points): 10 s on 16 vCPUs (Intel Xeon).", "r²SCAN+rVV10 relaxation (18 atoms, 32 k-points, 6 steps): 17 s on 16 vCPUs (Intel Xeon).", "r²SCAN+rVV10 single point with band energies, 2 runs (18 atoms, 32 k-points): 9 s (bands at 24 k-points) and 11 s (bands at 21 k-points) on 16 vCPUs (Intel Xeon).", "r²SCAN+rVV10+SOC single point with band energies (18 atoms, 18 k-points, bands at 8 k-points): 7 s on 16 vCPUs (AMD EPYC).", "Together these used 20 vCPU-minutes."]}}